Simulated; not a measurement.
{"material": "amorphous SrTiO₃", "defect": "holes trapped by the film itself, singly and as a closed-shell pair", "method": "These results are calculated by density functional theory, in the hybrid HSE06 unless a key names another functional. The film is modelled by 6 periodic cells, with no surface, which were chosen from 8 for a low energy and a wide gap. First the learned potential PET-MAD-S 1.6 quenched them from the melt at about 60 K/ps, with springs to keep hot anions from pairing. r²SCAN then aged each by keeping whichever of over 100 local disturbances lowered it, and r²SCAN+rVV10 relaxed it to zero stress. Plain r²SCAN then relaxed its atoms once more. Each site is one cell, with the deepest trap that was found in it at each charge. A pair can lie elsewhere than a single carrier, or switch several bonds, so U needn't be one trap's. Our plane-wave PAW DFT code relaxed each charge at fixed volume and spin, first in r²SCAN (500 eV) from distorted starts and from the neighbouring charges' structures, and then in HSE06 (450 eV) from the best of those, at Γ. Spin–orbit coupling and zero-point motion are left out. Charged cells have Kumagai and Oba's correction, and vertical levels that of Gake et al., both in our own code, with the film's dielectric constants from perturbation theory in r²SCAN, at Γ in one to three of its cells.", "known_error": "In our tests, mostly on vacancies, H and main-group guests in oxides and nitrides, a site's thermodynamic level in HSE06 moved by 0.05 eV in VASP at the same structures (root mean square), by 0.2 in a cell four times as large, and by 0.2 with 60% more starts, which moved a mean of six sites by 0.1. Most hardly moved, and a few by 1 eV or more. Those starts moved HSE06's vertical levels by 0.4 eV, and formation energies in both HSE06 and r²SCAN by 0.2, apart from two sites in Si₃N₄. Where we compared them, HSE06's gaps of such cells lay from about 1.5 eV under measured ones (SiO₂ and AlN) to about 1 over (Nb₂O₅), so whether a level near an edge is in a real film's gap isn't settled.", "check_against_measurements": "In HSE06, eleven vertical levels in amorphous oxides were 0.9 eV from measured absorption, photoemission and detrapping energies (root mean square), which misses our bar of 0.6, though an absorption also has the attraction that these leave out. The error in a change was 1.2 eV, against 2.1 for predicting none. HSE06's thermodynamic levels in two silicate glasses failed against redox potentials in melts: under 80% of pairs were in order, and changes were worse than predicting none. A melt compensates each charge and these cells don't, and the errors follow the defect's charge, by about 1 eV for each unit.", "definitions": "A level is the Fermi level at which two relaxed charges are equal in energy, whatever barrier lies between them. A vertical level keeps the atoms of its first charge, and has no attraction between electron and hole. Each method's edges are its own highest filled and lowest empty levels of the same cell with nothing added. They can be tail states, and they and the film's own traps can lie on the miscoordinated atoms that a fast quench leaves. U is the level at which a charge gains an electron less that at which it loses one. A carrier counts as spread if under about half of it lies in a sphere of 15 atoms' volume. So small a cell can't hold a shallow, hydrogen-like state. A state with no unpaired electron is spin-restricted. Each method has its own state of each charge, which is the lowest that it found, except that one with a spread carrier has to be 0.7 eV lower to count. Charges that weren't tried can be lower, as the film itself can trap further carriers. A bond is any contact within 0.45 Å of the covalent radii's sum that no third atom bridges at over 80°. An atom's spin or share is that in its Voronoi cell.", "charges_tried": ["+2", "+1", "0"], "site": "6 of 6", "the_host_cells_atoms_by_number_of_bonds_in_r2scan": {"O": {"3": 15, "4": 42, "5": 6}, "Sr": {"6": 11, "7": 8, "8": 1, "9": 1}, "Ti": {"4": 4, "5": 14, "6": 3}}, "structure_before_relaxing_made_from_the_r2scan_host": {"lattice_angstrom": [[11.464, -0.147, -0.447], [-0.154, 11.948, -0.421], [-0.447, -0.413, 11.428]], "positions_angstrom": {"O1": [4.31, 3.38, 9.36], "O2": [9.69, 2.87, 1.45], "O3": [8.08, 9.52, 4.26], "O4": [0.43, 6.87, 7.25], "O5": [6.58, 5.36, 3.87], "O6": [7.07, 0.87, 1.46], "O7": [7.52, 3.92, 6.36], "O8": [5.19, -0.93, 2.92], "O9": [7.19, 2.65, 3.82], "O10": [8.88, 6.12, 5.21], "O11": [7.05, 2.69, 9.05], "O12": [3.0, 1.27, 5.42], "O13": [4.78, 1.73, 2.46], "O14": [0.93, 8.01, 1.34], "O15": [8.18, -0.38, 10.66], "O16": [4.66, 0.26, 7.65], "O17": [10.14, 4.43, 7.77], "O18": [1.79, -0.39, 3.72], "O19": [7.83, 6.13, 10.12], "O20": [3.42, 10.36, 5.35], "O21": [0.75, 3.83, 2.87], "O22": [0.67, 9.39, 8.2], "O23": [5.13, 7.46, 9.71], "O24": [3.5, 4.39, 2.93], "O25": [7.54, 9.97, 1.96], "O26": [10.21, 2.98, 10.03], "O27": [7.76, 8.87, 10.9], "O28": [2.24, 0.09, 9.33], "O29": [3.18, 11.22, 0.6], "O30": [6.79, 10.86, 7.37], "O31": [3.06, 5.73, 0.04], "O32": [0.88, 8.82, 4.51], "O33": [1.3, 3.81, 8.76], "O34": [4.83, 3.07, 6.74], "O35": [3.97, 6.83, 6.81], "O36": [10.84, 1.75, 5.72], "O37": [5.46, 8.34, 3.36], "O38": [3.59, 8.27, 0.69], "O39": [1.95, 7.58, 9.74], "O40": [10.67, 0.25, 8.13], "O41": [9.93, 7.79, 8.66], "O42": [2.42, 6.94, 3.24], "O43": [9.62, 3.89, 3.94], "O44": [1.74, 13.85, 0.25], "O45": [2.19, 4.71, 5.31], "O46": [6.28, 3.77, 1.0], "O47": [10.16, 11.2, 3.99], "O48": [0.96, -0.41, 6.83], "O49": [0.28, 11.16, 10.4], "O50": [0.02, 6.1, 3.89], "O51": [5.96, 10.94, -0.27], "O52": [9.46, 11.41, 1.33], "O53": [9.42, 10.22, 6.47], "O54": [11.48, 5.94, 9.88], "O55": [5.78, 5.48, 8.02], "O56": [9.65, 5.66, 1.39], "O57": [6.95, 8.0, 7.32], "O58": [5.99, 10.86, 4.99], "O59": [8.29, 12.49, 5.51], "O60": [6.77, 7.04, 0.91], "O61": [4.46, 1.14, -0.2], "O62": [4.41, 9.28, 7.78], "O63": [10.13, 8.52, 2.48], "Sr64": [3.89, 3.49, 0.31], "Sr65": [10.22, 7.59, -0.14], "Sr66": [6.01, 0.56, 9.74], "Sr67": [2.36, 1.96, 3.14], "Sr68": [8.29, 5.99, 7.67], "Sr69": [3.59, 9.28, 10.15], "Sr70": [4.72, 6.38, 1.99], "Sr71": [8.01, 7.13, 2.96], "Sr72": [2.77, 2.01, 7.79], "Sr73": [3.09, 5.48, 8.91], "Sr74": [3.0, 9.61, 2.59], "Sr75": [2.31, 8.43, 6.42], "Sr76": [10.79, 1.31, -0.15], "Sr77": [4.66, 5.04, 5.36], "Sr78": [9.36, 1.48, 3.55], "Sr79": [5.55, 1.36, 5.23], "Sr80": [10.24, 8.23, 5.43], "Sr81": [8.5, 9.7, 8.68], "Sr82": [-0.11, 4.65, 6.13], "Sr83": [9.02, 2.29, 7.72], "Sr84": [8.36, 4.29, -0.25], "Ti85": [6.25, 9.88, 3.34], "Ti86": [-0.22, 4.34, 9.6], "Ti87": [1.97, 5.11, 3.6], "Ti88": [6.66, 7.31, 10.78], "Ti89": [2.22, 7.31, 0.08], "Ti90": [5.35, 7.49, 7.83], "Ti91": [0.61, 7.66, 3.21], "Ti92": [0.2, 7.6, 8.84], "Ti93": [10.5, 12.01, 5.73], "Ti94": [10.42, 4.31, 2.32], "Ti95": [2.57, 0.51, -0.16], "Ti96": [5.1, 0.06, 1.31], "Ti97": [4.94, 10.64, 6.63], "Ti98": [9.34, 10.14, 2.73], "Ti99": [2.25, -0.34, 5.41], "Ti100": [7.82, 10.8, 5.8], "Ti101": [5.7, 3.65, 8.21], "Ti102": [0.48, 11.2, 8.55], "Ti103": [7.86, 11.07, 0.25], "Ti104": [7.96, 4.55, 4.74], "Ti105": [6.44, 2.46, 2.19]}}, "gap_in_hse06_ev": 4.64, "gap_in_r2scan_ev": 3.29, "levels": [{"charges": "+2/+1", "above_valence_edge_in_hse06_ev": 1.11, "below_conduction_edge_in_hse06_ev": 3.53, "above_valence_edge_in_r2scan_ev": 0.14}, {"charges": "+1/0", "above_valence_edge_in_hse06_ev": 0.85, "below_conduction_edge_in_hse06_ev": 3.79, "above_valence_edge_in_r2scan_ev": 0.1}, {"charges": "+2/0", "above_valence_edge_in_hse06_ev": 0.98, "below_conduction_edge_in_hse06_ev": 3.66, "above_valence_edge_in_r2scan_ev": 0.12}], "vertical_levels": [{"from_charge": "+1", "to_charge": "0", "above_valence_edge_in_hse06_ev": 2.39, "below_conduction_edge_in_hse06_ev": 2.25}], "u_by_charge_in_hse06_ev": {"+1": -0.26}, "states_in_hse06": [{"charge": "+2", "unpaired_electrons": 0, "carriers": "bound", "lowest_of_the_charges_tried_at_fermi_levels": "below 0.98 eV", "correction_included_in_hse06_ev": 0.46, "new_bonds_between_anions": ["O5–O10 at 1.47 Å"], "trapped_pairs": [{"what": "two holes, in a new bond", "mainly_on": [{"atom": "O5", "bonds": "O at 1.47, Ti at 1.95, Sr at 2.55, Sr at 2.55 Å"}, {"atom": "O10", "bonds": "O at 1.47, Ti at 1.95, Sr at 2.44, Sr at 2.86 Å"}]}], "unpaired_electrons_tried_in_either_method": [0], "starts": {"HSE06": 2, "r²SCAN": 15}, "largest_force_ev_per_angstrom": 0.032, "relaxed_positions_of_atoms_that_moved_over_0.15_angstrom": {"O2": [9.73, 2.92, 1.59], "O4": [0.27, 6.93, 7.16], "O5": [6.7, 5.46, 4.04], "O7": [7.75, 3.76, 6.39], "O10": [7.72, 6.07, 4.9], "O32": [1.02, 8.86, 4.4], "O43": [9.65, 4.0, 4.1], "Sr70": [4.6, 6.51, 1.93], "Sr71": [8.03, 7.21, 2.76], "Sr79": [5.39, 1.3, 5.21], "Sr80": [10.52, 8.67, 5.38], "Sr82": [0.09, 4.5, 6.28], "Ti104": [7.94, 4.14, 4.74]}}, {"charge": "+1", "unpaired_electrons": 1, "carriers": "bound", "correction_included_in_hse06_ev": 0.12, "atoms_with_most_spin": [{"atom": "O10", "spin": 0.9, "bonds": "Ti at 2.14, Sr at 2.59, Sr at 2.66, Sr at 2.67 Å"}], "other_minima": [{"uncorrected_energy_over_this_in_hse06_ev": 0.32, "unpaired_electrons": 1}, {"uncorrected_energy_over_this_in_hse06_ev": 0.4, "unpaired_electrons": 1}, {"uncorrected_energy_over_this_in_hse06_ev": 2.49, "unpaired_electrons": 1}], "unpaired_electrons_tried_in_either_method": [1], "starts": {"HSE06": 7, "r²SCAN": 10}, "largest_force_ev_per_angstrom": 0.043, "relaxed_positions_of_atoms_that_moved_over_0.15_angstrom": {"Sr80": [10.33, 8.38, 5.39], "Sr82": [0.01, 4.55, 6.22], "Ti104": [7.87, 4.34, 4.68]}}, {"charge": "0", "unpaired_electrons": 0, "lowest_of_the_charges_tried_at_fermi_levels": "above 0.98 eV", "unpaired_electrons_tried_in_either_method": [0], "starts": {"HSE06": 2, "r²SCAN": 3}, "largest_force_ev_per_angstrom": 0.01}]}